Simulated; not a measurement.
{"formula": "SbAsSe3", "space_group": "Pnma", "property": "self-trapping of a carrier as a small polaron", "of": {"carrier": "electron"}, "method": {"name": "r²SCAN+rVV10 supercell at one k-point, searched from several distortions in PBEsol, with the carrier's self-interaction avoided by taking its energy from an orbital of the distorted, neutral cell and its forces from a run with a twentieth of it, and corrected for the cell's size", "program": "VASP 6.6.1, with our DFT code for the permittivities, and pydefect 0.10.1 for the correction", "known_error": "In 34 cases in oxides and halides, of which only three were free holes, it agreed with measurement on whether a carrier traps itself."}, "notes": ["A starting distortion around a single atom was calculated for As and Sb, and for no other element.", "The values leave out spin–orbit coupling.", "The remaining notes are on the crystal's structure and ground state.", "Without spin–orbit coupling, a narrow gap in r²SCAN+rVV10 of a compound of Sb, Te, Hg or Tl can be too wide as well as too narrow."], "structure": {"cell": {"a": 9.62, "b": 3.872, "c": 13.866}, "sites": [["Sb", "4c", 0.0293, 0.25, 0.1361], ["As", "4c", 0.1468, 0.25, 0.555], ["Se", "4c", 0.1656, 0.25, 0.9725], ["Se", "4c", 0.2991, 0.25, 0.7099], ["Se", "4c", 0.5023, 0.25, 0.1199]], "relaxed_in": "r²SCAN+rVV10", "starting_structure": "a calculated one from the Alexandria database"}, "values": {"trapping_energy_eV": 0.0}, "ground_state": {"method": "r²SCAN+rVV10", "program": "our DFT code", "energy_above_hull_meV_per_atom": 14, "magnetic_order": "none"}, "notes_on_the_results": {"notes": ["The supercell has 60 atoms, and its images lie 9.6 Å apart. In that cell, at one mean-value k-point, away from Γ, VASP relaxed five starting distortions with PBEsol, and then with r²SCAN+rVV10 the lowest that stayed localised and the likeliest that didn't. In r²SCAN+rVV10, at that k-point, the undistorted cell's lowest empty orbital is 43% on Se, 33% on Sb and 24% on As, counting only what lies within spheres about the atoms, which would miss much of it if it is s-like. The electron's level is the energy of the lowest empty orbital of the distorted, neutral cell.", "A localised electron is only metastable, and costs 0.35 eV more than a free one at the conduction-band bottom. So the trapping energy is given as 0. Its level lies 0.06 eV above that edge, and the distortion costs 0.29 eV.", "11% of its orbital is on one As, with 11% on another As, 6.5 Å away. The first As's 6 bonds to Se, of 2.53 to 2.91 Å, change by between −0.11 and +0.17 Å. Another bond of 2.53 Å, between one As and one Se, lengthens by 0.17 Å.", "These energies already include pydefect's correction for the cell's small size, mostly for the ions' polarisation beyond it. It lowers the electron's energy by 0.07 eV and deepens its level by 0.15 eV, but those parts depend on the supercell, and only the totals belong to the crystal. The correction uses a high-frequency permittivity of 13 to 22 by axis, and a static permittivity of 23 to 132 by axis."]}, "run_times": {"this_property": ["Our DFT code, r²SCAN single point, 2 runs (20 atoms): 14 s (20 k-points) and 42 s (72 k-points) on 4 vCPUs.", "Our DFT code, r²SCAN single point with band energies (20 atoms, 48 k-points, bands at 75 k-points): 3 s on one H100 GPU.", "Our DFT code, r²SCAN single point with band energies, 4 runs (20 atoms, 48 k-points): from 17 s (bands at 17 k-points) to 67 s (bands at 24 k-points) on 4 vCPUs, summing to 2.1 min.", "Our DFT code, r²SCAN DFPT Γ-point phonons, permittivity and Born charges with their ground state (20 atoms, 72 k-points, further k-points of its own for the field's response): 14 s on one H100 GPU.", "pydefect, finite-size charge corrections, 3 runs: 3 to 6 s each on 4 vCPUs (AMD EPYC), summing to 14 s."]}}